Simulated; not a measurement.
{"formula": "W5CrIr6", "space_group": "Immm", "property": "Bader charges", "method": {"name": "r²SCAN, with Bader's analysis of the density", "program": "our DFT code", "known_error": "In our tests on over 100 crystals, our DFT code's and VASP's mean charges of an element differed by 0.01 e in the median, and by about 0.3 e at most, in perchlorates, where our DFT code's match a calculation with all the electrons."}, "notes": ["A Bader charge is not an oxidation state: in a salt it's usually smaller, and in an alloy it also counts how the atoms share the space.", "Our own script averages the atoms' charges, and gives any maximum of the density on a bond between two like atoms of a non-metal or metalloid to those atoms.", "Electrons between the atoms, as in an electride, count as an atom's unless the density has a maximum there.", "The values leave out spin–orbit coupling.", "The remaining notes are on the crystal's structure and ground state.", "r²SCAN puts the magnetic metals Cr, Fe and Co too low in energy beside many of their compounds, so one that has been made can seem unstable, most of all where that element is among its competing phases.", "r²SCAN can give a metal moments that are too large, or that the real one lacks, and can choose the wrong order."], "structure": {"cell": {"a": 3.898, "b": 7.741, "c": 11.661}, "sites": [["W", "2a", 0, 0, 0], ["W", "4i", 0, 0, 0.3336], ["W", "4j", 0.5, 0, 0.1674], ["Cr", "2d", 0.5, 0, 0.5], ["Ir", "4h", 0, 0.2474, 0.5], ["Ir", "8l", 0, 0.2512, 0.1661]], "relaxed_in": "r²SCAN", "starting_structure": "a calculated one from the Alexandria database"}, "values": {"mean_charges_e": {"W": 0.92, "Cr": 0.93, "Ir": -0.92}, "mean_basin_volumes_Å3": {"W": 13.1, "Cr": 9.6, "Ir": 16.8}}, "ground_state": {"method": "r²SCAN", "program": "our DFT code", "energy_above_hull_meV_per_atom": 32, "magnetic_order": "antiferromagnetic"}, "run_times": {"this_property": ["Our DFT code, r²SCAN single point with Bader charges (24 atoms, 320 k-points, spin-polarised): 79 s on 16 vCPUs (AMD EPYC)."]}}